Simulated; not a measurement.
{"formula": "K2Co(CO3)2·4H2O", "space_group": "P2_1/c", "property": "effective masses", "method": {"name": "r²SCAN+U+rVV10 without spin–orbit coupling or phonons, as the bare bands' conductivity masses, averaged over each edge's carriers at 300 K", "program": "The DFT code and BoltzTraP2 26.3.1"}, "notes": ["A carrier's mass is the harmonic mean over directions.", "The distance to the next band is the least at one k-point, among the states within 0.1 eV of the edge.", "A density-of-states mass is that of one band with both spins which would hold as many carriers.", "The moments are held in their order, which a real crystal may have lost at 300 K. Another order, even of nearly the same energy, can halve or double a heavy mass.", "Values are capped at 50 mₑ. A heavier mass is only rough, and the interpolation's noise can make it far too light.", "These masses can depend strongly on the U, and with the same U two codes differed by a quarter in one of our tests. Real carriers in such a crystal may hop as small polarons, which are left out.", "Coordinates of k are in the reciprocal axes of the conventional cell.", "The remaining notes are on the crystal's structure and ground state.", "In our tests on oxides, the gap in r²SCAN with a U missed measured ones by 0.5 eV on average, and was about as often too wide as too narrow.", "r²SCAN+U+rVV10 can choose the wrong magnetic order, or give one to a crystal that really has none."], "caution": "Some of these results are doubtful; see the notes after them.", "values": {"electron_mass_mₑ": "over 50", "electron_masses_by_direction_mₑ": {"at 7° from the normal to the bc plane": "over 50", "at 7° from c": "over 50", "along b": "over 50"}, "electron_density_of_states_mass_mₑ": 19, "effective_density_of_conduction_states_at_300_K_per_cm3": 2.1e+21, "conduction_bottom_at": "zone-boundary point k = (0.5, 0, 0)", "distance_to_the_next_conduction_band_of_its_spin_eV": 0.0, "distance_to_the_conduction_bottom_of_the_other_spin_eV": 1.01, "hole_mass_mₑ": 22, "hole_masses_by_direction_mₑ": {"along b": 8.3, "at 15° from [10−1]": "over 50", "at 19° from [101]": "over 50"}, "hole_density_of_states_mass_mₑ": 12, "effective_density_of_valence_states_at_300_K_per_cm3": 1.1e+21, "valence_top_at": "zone-boundary point k = (0, 0.5, 0.5)", "distance_to_the_next_valence_band_of_its_spin_eV": 0.0, "distance_to_the_valence_top_of_the_other_spin_eV": 0.11}, "structure": {"cell": {"a": 6.674, "b": 6.151, "c": 12.075, "beta": 112.79}, "sites": [["K", "4e", 0.228, 0.1384, 0.3159], ["Co", "2a", 0, 0, 0], ["H", "4e", 0.1968, 0.6582, 0.3625], ["H", "4e", 0.2104, 0.6956, 0.9773], ["H", "4e", 0.3112, 0.1829, 0.574], ["H", "4e", 0.4315, 0.094, 0.1087], ["C", "4e", 0.2593, 0.6436, 0.1759], ["O", "4e", 0.1084, 0.727, 0.4033], ["O", "4e", 0.1235, 0.6975, 0.6508], ["O", "4e", 0.3009, 0.1619, 0.0487], ["O", "4e", 0.3169, 0.5484, 0.2782], ["O", "4e", 0.337, 0.5781, 0.0988]], "relaxed_in": "r²SCAN+U+rVV10 (U = 2.3 eV on Co)", "starting_structure": "a measured one from the Crystallography Open Database"}, "ground_state": {"method": "r²SCAN+U+rVV10", "program": "dft", "energy_above_hull_meV_per_atom": 0, "magnetic_order": "ferromagnetic", "kind_of_order_is_decided_in_this_method": false}, "notes_on_the_results": {"notes": ["Electrons, whose edge lies at the zone-boundary point k = (0.5, 0, 0): 72 mₑ at 7° from the normal to the bc plane, 140 at 7° from c and 210 along b, with a harmonic mean of 120. Their density-of-states mass, that of one band with both spins which would hold as many carriers as all their valleys do, is 19.1 mₑ. At the edge's own wavevector, the next band of its spin lies 0.05 eV higher. Among the states within 0.1 eV of the edge, that vertical distance falls to zero. The other spin's edge lies about 1.01 eV higher.", "Holes, whose edge lies at the zone-boundary point k = (0, 0.5, 0.5): 8.35 mₑ along b, 89 at 15° from [10−1] and 130 at 19° from [101], with a harmonic mean of 21.7. Their density-of-states mass, that of one band with both spins which would hold as many carriers as all their valleys do, is 12.3 mₑ. Two bands of one spin meet at the edge. The other spin's edge lies about 0.11 eV lower.", "HSE06 puts the valence top at zone-boundary point k = (0.5, 0, 0), so the holes' masses may differ from these.", "The remaining notes are on the crystal's structure and ground state.", "The magnetic order is undecided, since the lowest states are too close to rank with confidence."], "on_the_method": {"known_error": "We have no test on magnets or on bands as narrow as its electrons' and holes', whose masses depend strongly on the functional and the U, and whose real carriers often hop as small polarons."}}, "run_times": {"this_property": ["r²SCAN+U+rVV10 single point with band energies, 5 runs (46 atoms, 90 k-points, spin-polarised): from 31 s (bands at 1 k-point) to 1.9 min (bands at 320 k-points) on 16 vCPUs (AMD EPYC), summing to 6.6 min.", "BoltzTraP2, band interpolation and Boltzmann transport (46 atoms, 8 bands, 193 irreducible k-points): 4 s on 4 vCPUs (Intel Xeon).", "Together these used 1.8 vCPU-hours."]}}